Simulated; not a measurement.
{"formula": "ZnTeO4", "space_group": "Pnc2", "property": "Pockels effect", "method": {"name": "r²SCAN perturbation theory for χ⁽²⁾, the Raman tensors, the Born charges and the vibrations at Γ, in a clamped cell at 0 K and at low optical frequency", "program": "The DFT code, with our own scripts for combining those by Veithen, Gonze and Ghosez's formula", "known_error": "In our tests on three crystals whose gaps in r²SCAN are under 1.5 eV, CdSe's r was 0.9 times the measured one, GaAs's 1.4 times, and CuCl's had the wrong sign."}, "notes": ["r is in Voigt's notation, with x, y and z along a, b and c. Symmetry gives the entries that aren't listed, and all change sign in the inverted crystal.", "Each largest value is over all polarisations of the light and directions of the field. The field's sense, which isn't given, is the one that makes r positive, and its parts' signs follow that.", "A field E changes the refractive index n by −n³rE/2.", "r²SCAN can make the gap of an oxide of Zn far too narrow and the electrons' response too large, as in our tests it made ZnO's d₃₃ three times what Zu et al. (arXiv:2304.14532) measured.", "The values leave out spin–orbit coupling.", "The remaining notes are on the crystal's structure and ground state.", "The gap of an oxide of Zn, Cd, In or tetravalent Sn in r²SCAN is often half the real one."], "values": {"largest_r_pm_per_V": 1.77, "largest_n3r_pm_per_V": 16.7, "largest_n3r_over_the_permittivity_along_the_field_pm_per_V": 1.48, "of_the_largest_r": {"light_polarised": "at θ = 50° from z and φ = 0° from x", "field": "at θ = 58° from z and φ = 0° from x", "electrons_part_pm_per_V": 1.41, "ions_part_pm_per_V": 0.36, "clamped_permittivity_along_the_field": 12.2, "vibrations_that_give_most": [{"frequency_cm-1": 258, "part_pm_per_V": 0.62, "kinetic_energy": "85% on O and 10% on Te"}, {"frequency_cm-1": 617, "part_pm_per_V": -0.38, "kinetic_energy": "97% on O"}]}, "of_the_largest_n3r_over_the_permittivity": {"light_polarised": "at θ = 46° from z and φ = 0° from x", "field": "at θ = 75° from z and φ = 0° from x", "refractive_index": 2.117, "r_pm_per_V": 1.7, "electrons_part_pm_per_V": 1.34, "ions_part_pm_per_V": 0.36, "clamped_permittivity_along_the_field": 10.9, "vibrations_that_give_most": [{"frequency_cm-1": 258, "part_pm_per_V": 0.32, "kinetic_energy": "85% on O and 10% on Te"}, {"frequency_cm-1": 262, "part_pm_per_V": 0.25, "kinetic_energy": "56% on Zn, 29% on O and 15% on Te"}]}, "r_pm_per_V": {"r51": -1.52, "r42": -1.45, "r13": -1.28, "r23": -0.96, "r33": -0.46}, "electrons_parts_pm_per_V": {"r51": -1.22, "r42": -1.19, "r13": -1.3, "r23": -1.2, "r33": 0.05}, "ions_parts_pm_per_V": {"r51": -0.3, "r42": -0.27, "r13": 0.01, "r23": 0.24, "r33": -0.51}, "refractive_indices_for_light_polarised": {"along a": 2.086, "along b": 2.14, "along c": 2.151}}, "structure": {"cell": {"a": 5.148, "b": 4.609, "c": 5.583}, "sites": [["Zn", "2a", 0, 0, 0], ["Te", "2b", 0.5, 0, 0.324], ["O", "4c", 0.1933, 0.2094, 0.2903], ["O", "4c", 0.3411, 0.7439, 0.5619]], "relaxed_in": "r²SCAN", "starting_structure": "a calculated one from the Alexandria database"}, "ground_state": {"method": "r²SCAN", "program": "dft", "energy_above_hull_meV_per_atom": 23, "magnetic_order": "none"}, "notes_on_the_results": {"notes": ["The electrons' response keeps r²SCAN's own gap, which is about 1.1 eV on its k-mesh, though a mesh can miss the band edges. The cell is clamped, as above its acoustic resonances, so the part that a piezoelectric strain adds is left out.", "The product n³r is largest for about the same light and field as r.", "The remaining notes are on the crystal's structure and ground state.", "The crystal lies 23 meV per atom above another structure of this formula, one built by analogy with a form of CuTeO₄, in space group Pbcn."]}, "run_times": {"this_property": ["r²SCAN DFPT Raman tensors and χ⁽²⁾ with their ground state (12 atoms, 100 k-points, 810-point k-mesh for the density and further k-points of its own for the field's response): 9.3 min on 16 vCPUs (Intel Xeon).", "r²SCAN DFPT Γ-point phonons, permittivity and Born charges with their ground state (12 atoms, 160 k-points, further k-points of its own for the field's response): 75 s on 16 vCPUs (Intel Xeon).", "Together these used 2.8 vCPU-hours."]}}